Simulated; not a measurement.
{"formula": "LiTiO(PO4)", "space_group": "Pnma", "property": "Seebeck coefficient against doping and temperature", "of": {"carriers": "electrons"}, "method": {"name": "Boltzmann equation at a constant relaxation time, on HSE06's bands with spin–orbit coupling, as our own script fitted them to its levels and r²SCAN's", "program": "The DFT code and BoltzTraP2 26.3.1", "known_error": "In our only tests with gaps over 1 eV in r²SCAN, on three oxides and TiCoSb, whose gaps reach 2.2 eV, it fell short of all 14 measured coefficients, typically by a third."}, "notes": ["BoltzTraP2 interpolated the bands from 103 k-points that symmetry leaves distinct, and misses further points near the edges by about 2 meV.", "Each mass is that of one parabolic band with as many electrons and the same conductivity or Seebeck coefficient.", "The values without an axis are for grains of all orientations side by side.", "While one sign of carrier conducts, the coefficient depends on how the relaxation time changes with energy, and not on its length. The second set of values has scattering in proportion to the density of states, which in doped crystals missed measurements by more, nearly always falling short, and sometimes had the wrong sign.", "Doping only moves the Fermi level in the static crystal's bands, which is crude at 10²¹ per cm³. Phonon drag and polarons are left out, and whether the crystal can be so doped or so heated isn't calculated.", "The remaining notes are on the crystal's structure and ground state.", "In a wide-gap oxide of Ti, V, Nb, Ta, Mo or W, the gap in r²SCAN is typically 0 to 15% below the measured edge of absorption, by our tests."], "caution": "Some of these results are doubtful; see the notes after them.", "values": {"net_doping_per_cm3": [1e+18, 1e+19, 1e+20, 1e+21], "seebeck_coefficient_microvolt_per_K": {"300 K": [-795, -596, -398, -200], "600 K": [-857, -659, -460, -263], "900 K": [-890, -692, -494, -296]}, "seebeck_coefficient_with_scattering_by_density_of_states_microvolt_per_K": {"300 K": [-774, -576, -377, -184], "600 K": [-881, -683, -485, -293], "900 K": [-923, -724, -526, -329]}, "seebeck_coefficient_by_axis_microvolt_per_K": {"a": {"300 K": [-773, -574, -376, -178], "600 K": [-829, -632, -433, -235], "900 K": [-877, -680, -482, -286]}, "b": {"300 K": [-823, -625, -427, -229], "600 K": [-885, -686, -488, -290], "900 K": [-908, -709, -511, -311]}, "c": {"300 K": [-765, -566, -367, -164], "600 K": [-798, -599, -400, -198], "900 K": [-822, -623, -424, -224]}}, "conductivity_over_relaxation_time_1e18_per_ohm_m_s": {"300 K": [0.0022, 0.022, 0.22, 2.1], "600 K": [0.0017, 0.017, 0.17, 1.6], "900 K": [0.0015, 0.015, 0.15, 1.5]}, "conductivity_over_relaxation_time_by_axis_1e18_per_ohm_m_s": {"a": {"300 K": [0.0019, 0.019, 0.19, 1.7], "600 K": [0.0012, 0.012, 0.12, 1.1], "900 K": [0.001, 0.01, 0.1, 0.96]}, "b": {"300 K": [0.0031, 0.031, 0.31, 3.1], "600 K": [0.003, 0.03, 0.3, 3.0], "900 K": [0.003, 0.03, 0.3, 3.0]}, "c": {"300 K": [0.0015, 0.015, 0.15, 1.4], "600 K": [0.00084, 0.0083, 0.083, 0.75], "900 K": [0.00055, 0.0055, 0.055, 0.51]}}, "fermi_level_above_the_conduction_band_bottom_eV": {"300 K": [-0.19, -0.13, -0.07, 0.0], "600 K": [-0.42, -0.3, -0.18, -0.06], "900 K": [-0.66, -0.48, -0.31, -0.12]}, "conductivity_mass_in_electron_masses": {"300 K": [13, 13, 13, 14], "600 K": [17, 17, 17, 17], "900 K": [18, 18, 18, 19]}, "seebeck_mass_in_electron_masses": {"300 K": [10, 10, 10, 9.6], "600 K": [8.3, 8.4, 8.3, 8.1], "900 K": [7.2, 7.2, 7.2, 7.1]}, "highest_power_factor_over_relaxation_time_1e10_W_per_m_K2_s": {"300 K": 8.3, "600 K": 11, "900 K": 13}, "doping_at_that_power_factor_per_cm3": {"300 K": 1e+21, "600 K": 1e+21, "900 K": 1e+21}, "seebeck_coefficient_at_that_power_factor_microvolt_per_K": {"300 K": -200, "600 K": -263, "900 K": -296}, "gap_of_these_bands_eV": 5.08}, "structure": {"cell": {"a": 7.377, "b": 6.385, "c": 7.244}, "sites": [["Li", "4a", 0, 0, 0], ["Ti", "4c", 0.1654, 0.25, 0.2796], ["P", "4c", 0.374, 0.25, 0.8714], ["O", "4c", 0.0489, 0.25, 0.5141], ["O", "4c", 0.206, 0.25, 0.9984], ["O", "4c", 0.3889, 0.25, 0.3456], ["O", "8d", 0.1282, 0.5563, 0.2464]], "relaxed_in": "r²SCAN", "starting_structure": "a measured one from the Crystallography Open Database"}, "ground_state": {"method": "r²SCAN", "program": "dft", "energy_above_hull_meV_per_atom": 0, "magnetic_order": "none"}, "notes_on_the_results": {"notes": ["The electrons are so heavy that they may hop rather than move in bands, which the calculation assumes.", "The bands are r²SCAN's, corrected by a fit to HSE06's own levels at 38 k-points. Near the edges the fit misses a point that is left out of it by about 4 meV, on average.", "The bands have a gap of 5.08 eV, against a gap of 3.66 eV in r²SCAN with spin–orbit coupling.", "Within 0.3 eV of their bottom, the conduction bands have minima at Γ (one valley), at the zone-boundary point k = (0.5, 0, 0) (one valley, 0.04 eV higher), at the zone-boundary point k = (0, 0, 0.5) (one valley, 0.05 eV higher) and at the zone-boundary point k = (0, 0.5, 0) (one valley, shared by 2 bands, 0.10 eV higher). Here k is in the reciprocal axes of the conventional cell. Valleys with a barrier of under 15 meV between them count as one.", "The highest power factor is sought among the dopings of 10¹⁷ to 10²¹ per cm³ that give the coefficient the carriers' own sign, and leave the Fermi level within 0.5 eV of the gap. At 300, 600 and 900 K it is still rising at one of those limits."]}, "run_times": {"this_property": ["r²SCAN+SOC single point with band energies, 6 runs (32 atoms, 36 k-points): from 22 s (bands at 8 k-points) to 55 s (bands at 54 k-points) on 16 vCPUs, summing to 4.0 min.", "Gaussian-process model of a hybrid's correction to the bands, 3 runs: 1 to 2 s each on 4 vCPUs (AMD EPYC), summing to 5 s.", "HSE06+SOC single point with band energies, 5 runs (32 atoms, 3×3×3 k-mesh, bands at 6 k-points, light settings): 2.4 to 5.6 min each on 16 vCPUs, summing to 19 min.", "BoltzTraP2, band interpolation and Boltzmann transport (32 atoms, 28 bands, 103 irreducible k-points): 5 s on 4 vCPUs (AMD EPYC).", "BoltzTraP2, band interpolation and search for valleys (32 atoms, 28 bands, 103 irreducible k-points): 2 s on 4 vCPUs (AMD EPYC).", "Together these used 6.3 vCPU-hours."]}}